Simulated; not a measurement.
{"formula": "SrNiAs", "space_group": "I4_1md", "property": "Bader charges", "method": {"name": "r²SCAN, with Bader's analysis of the density", "program": "our DFT code", "known_error": "In our tests on over 100 crystals, our DFT code's and VASP's mean charges of an element differed by 0.01 e in the median, and by about 0.3 e at most, in perchlorates, where our DFT code's match a calculation with all the electrons."}, "notes": ["A Bader charge is not an oxidation state: in a salt it's usually smaller, and in an alloy it also counts how the atoms share the space.", "Our own script averages the atoms' charges, and gives any maximum of the density on a bond between two like atoms of a non-metal or metalloid to those atoms.", "Electrons between the atoms, as in an electride, count as an atom's unless the density has a maximum there."], "caution": "The crystal's structure or ground state is in some doubt; see the notes after the results.", "structure": {"cell": {"a": 4.235, "c": 14.131}, "sites": [["Sr", "4a", 0, 0, 0], ["Ni", "4a", 0, 0, 0.4141], ["As", "4a", 0, 0, 0.5819]], "relaxed_in": "r²SCAN", "starting_structure": "a calculated one from the Alexandria database"}, "values": {"mean_charges_e": {"Sr": 1.38, "Ni": -0.29, "As": -1.09}, "mean_basin_volumes_Å3": {"Sr": 18.1, "Ni": 18.4, "As": 26.8}}, "ground_state": {"method": "r²SCAN", "program": "our DFT code", "energy_above_hull_meV_per_atom": 42, "magnetic_order": "none"}, "notes_on_the_results": {"notes": ["The remaining notes are on the crystal's structure and ground state.", "Another structure of this formula, one built by analogy with a form of SrPdAs, in space group P6_3/mmc, lies 32 meV per atom below the crystal."]}, "run_times": {"this_property": ["Our DFT code, r²SCAN single point with Bader charges (6 atoms, 800 k-points): 45 s on 4 vCPUs (Intel Xeon)."]}}